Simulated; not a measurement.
{"formula": "Cs2PaIBr5", "space_group": "I4mm", "property": "electric field gradients and quadrupole couplings", "method": {"name": "r²SCAN+rVV10", "program": "dft", "known_error": "In our tests on 74 crystals, none a known magnet or with a U, 83 quadrupole couplings lay typically 10% from the measured ones, but small ones can be far off, and in four salts with nearly degenerate d orbitals Fe's Mössbauer splittings were mostly 1.6 to 3 times too large."}, "notes": ["The gradients are for atoms at rest. Vzz is the tensor's principal value of largest size. A coupling is the size of eQVzz/h, for the isotope's tabulated quadrupole moment Q (Stone, IAEA, INDC(NDS)-0833, 2021). A site's number counts its element's sites in the structure's order.", "Spin–orbit coupling is left out, which can move the gradients at and beside Pa and I. In our tests it moved some heavy elements' by next to nothing, and Bi's in Bi₂Se₃ by over half.", "The gradients are those of the magnetic state, whose order, uneven filling of the orbitals or slight distortion can give a site a gradient or an asymmetry that the structure's symmetry forbids. Where it makes a site's atoms differ, the largest is given. An NQR line leaves out the hyperfine field of that order, which would split it.", "The remaining notes are on the crystal's structure and ground state.", "Few compounds of Pa have been made, so a missing competing phase is likelier than usual.", "A partly filled 5f shell has several states in r²SCAN, and a calculation can end in one that is up to 0.1 eV per atom above the lowest, with another gap and another ranking of the magnetic orders.", "r²SCAN puts the filled 5f levels of protactinium too high and the empty ones too low, so the real gap may be much wider than r²SCAN's, as it was by 1.5 to 2 eV in our tests of three dioxides.", "With spin–orbit coupling a gap in r²SCAN+rVV10 is usually too narrow, so it needn't be nearer the real one than the gap without.", "r²SCAN+rVV10 can choose the wrong magnetic order, or give one to a crystal that really has none."], "caution": "The crystal's structure or ground state is in some doubt; see the notes after the results.", "structure": {"cell": {"a": 7.898, "c": 11.294}, "sites": [["Cs", "4b", 0, 0.5, 0], ["Pa", "2a", 0, 0, 0.2475], ["I", "2a", 0, 0, 0.516], ["Br", "2a", 0, 0, -0.0001], ["Br", "8c", 0.2498, 0.2498, 0.2533]], "relaxed_in": "r²SCAN+rVV10", "starting_structure": "a calculated one from the Alexandria database"}, "values": {"sites": {"Cs": {"Vzz_1e21_V_per_m2": -1.53, "asymmetry": 0.06, "isotope": "133Cs", "quadrupole_coupling_size_MHz": 0.127, "highest_NQR_line_MHz": 0.027}, "Pa": {"Vzz_1e21_V_per_m2": null}, "I": {"Vzz_1e21_V_per_m2": 7.08, "asymmetry": 0.0, "isotope": "127I", "quadrupole_coupling_size_MHz": 118, "highest_NQR_line_MHz": 35.4}, "Br1": {"Vzz_1e21_V_per_m2": 3.3, "asymmetry": 0.0, "Vzz_axis": "along c (towards a neighbouring Pa)", "isotope": "79Br", "quadrupole_coupling_size_MHz": 24.6, "highest_NQR_line_MHz": 12.3}, "Br2": {"Vzz_1e21_V_per_m2": 3.21, "asymmetry": 0.11, "Vzz_axis": "towards a neighbouring Pa", "isotope": "79Br", "quadrupole_coupling_size_MHz": 24.0, "highest_NQR_line_MHz": 12.0}}}, "ground_state": {"method": "r²SCAN+rVV10", "program": "dft", "energy_above_hull_meV_per_atom": 5, "magnetic_order": "antiferromagnetic", "kind_of_order_is_decided_in_this_method": false}, "notes_on_the_results": {"notes": ["In 10²¹ V/m², Vzz comes out as +7.1 (asymmetry 0.00) at Pa. That isn't given as a value, since the f shell may be partly filled, and this calculation can't be relied on for which of its orbitals are filled.", "By Löwdin's projections, Br1's p orbital along the axis of Vzz holds 1.72 electrons, and the two across it 1.79 each on average; Br2's p orbital along the axis of Vzz holds 1.72 electrons, and the two across it 1.79 each on average. These counts move charge from anions to cations, so they compare only between sites with like neighbours, and to about 0.03 electron. In our tests an imbalance of under 0.2 electron followed the gradient poorly.", "The remaining notes are on the crystal's structure and ground state.", "The ground state's moments on protactinium are the spins alone, without the orbital moments that spin–orbit coupling brings. The real moments on protactinium, and their order, may be quite different, or they may vanish.", "The magnetic order is undecided, since the lowest states are too close to rank with confidence. The spins lie 7.9 Å or more apart and hardly couple, so they would be paramagnetic at all but the lowest temperatures.", "The gap depends on the order: in r²SCAN+rVV10 and on the same k-points, another state, with a net moment of 1.0 μB per formula unit, has a gap that is 0.08 eV narrower."]}, "run_times": {"this_property": ["r²SCAN+rVV10 single point with electric field gradients (18 atoms, 64 k-points, spin-polarised): 31 s on 16 vCPUs (AMD EPYC).", "r²SCAN+rVV10 single point (18 atoms, 64 k-points, spin-polarised): 51 s on 16 vCPUs (Intel Xeon).", "Together these used 22 vCPU-minutes."]}}